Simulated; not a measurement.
{"material": "Na on CdTe(110)", "family": "semiconductors under one contact", "design": {"semiconductor": "CdTe", "face": "(110)", "contact": "Na"}, "name": "Na on CdTe(110)", "semiconductor": "CdTe", "semiconductor_face": "(110)", "contact": "Na", "contact_structure": "bcc", "contact_space_group": "Im-3m", "spin": "none, so any magnetic order is left out", "terminating_element": null, "segregated_element": null, "method": "Periodic cells of alternating semiconductor and contact, each with two interfaces and its own orientation of the contact, which takes the strain. The learned potential PET-MAD chose each cell's endings and arrangement. Our DFT code then relaxed all but the semiconductor's middle in r²SCAN (PAW, 480 eV). A barrier joins r²SCAN's Fermi level to the bulk's HSE06 band edges through the electrostatic potential in that middle, with spin–orbit coupling in the valence edge. It and the interface energy are means of the cell's two interfaces. The interface energy is against the bulk semiconductor and the strained contact, whose strain energy is the learned potential's, at the chemical potentials given, which are in the middle of any range that is left free, and against the pure element for any added atoms. That with no reservoir has each cell at the potentials that favour it least, of those that the two crystals allow. A relaxation has settled once its forces are under 0.12 eV/Å and the next step promises under 0.03 eV, or once they are under 0.35 eV/Å and two steps have gained under 0.03 eV.", "check_against_measurements": {"summary": "The calculated electron barriers were compared with 84 published values, for cleanly laid metals and a few silicides on 16 semiconductors, and their difference between two semiconductors under one contact was 0.42 eV off (root mean square), or 0.38 eV without two partly finished cases. Diamond, SiC, GaN and ZnO were then set aside, as their barriers had been 0.6 to 1.2 eV off in separate checks of changing the contact, and on the other eleven it was 0.30 eV off, against 0.58 eV for predicting none, with barriers that were 0.16 eV too low on average, and nearly 0.4 eV on ZnS, ZnTe and CdTe. The difference between two contacts on one III–V crystal was worse than predicting none, and so was that between two nitrides or other such compounds on Si or Ge. On Ge, counting a later comparison, six of the seven contacts that were calculated under 0.35 eV measure 0.49 to 0.60. The ordered alloys, InAs, GaSb, AlSb, AlP, BP, BAs, BeTe, CdSe, the polar faces of CdS, compound contacts on any of these but Si and Ge, hole barriers, interface energies and the effect of changing the face are unchecked.", "properties": {"electron barrier": {"bar": "missed, with an error in a change of 0.42 eV, against a bar of 0.40 and 1.50 for predicting no change, once two partly finished cases are counted", "least_change_taken_as_resolved": "0.45 eV"}}, "failed": {"a barrier's change between two contacts on one III–V crystal": "an error in a change of 0.22 eV, against a bar of 0.40 and 0.17 for predicting no change", "a barrier's change between two nitrides or other such compounds on Si or Ge": "an error in a change of 0.36 eV, against a bar of 0.40 and 0.26 for predicting no change"}}, "notes": ["every interface is clean and at 0 K; the search lets the outer 3 to 4 Å of each crystal mix, which for a reactive metal can take up most or all of the contact, as that may be only 11 Å thick", "the search is short and can miss the lowest arrangement, and the barriers have no image lowering or band bending", "the k-mesh is shifted to leave out the zone's centre, so states at a band's very edge aren't sampled; a negative barrier means that the Fermi level lies in the band, and its size is rough", "VASP supplied the band edges' small steps from the k-mesh to the true extrema, and the spin–orbit shift"], "caution": "Some of these results are doubtful; see the notes after them.", "electron_barrier_eV": -0.57, "hole_barrier_eV": 1.82, "hse06_band_gap_eV": 1.24, "interface_energy_J_per_m2": -1.79, "interface_energy_with_no_reservoir_J_per_m2": -1.39, "values_are": "means over the cells", "cells_without_a_result": 0, "barrier_standard_error_eV": 0.19, "barrier_standard_error_is": "from the difference between a cell's two interfaces", "chemical_potentials_against_the_elements_eV": {"Cd": -0.57, "Te": -0.57, "Na": 0.0}, "cells": [{"contact_face": "(110)", "contact_strains_percent": [-4.9, -4.9], "area_angstrom2": 91.3, "formula": "Cd27Na41Te35", "electron_barrier_eV": -0.57, "hole_barrier_eV": 1.82, "interface_energy_J_per_m2": -1.79, "rough_electron_barriers_at_the_semiconductors_upper_and_lower_faces_from_the_field_in_its_middle_eV": [-0.38, -0.77], "depth_of_the_deepest_atom_whose_bonding_differs_from_the_bulks_angstrom": 4.8, "k_mesh": [4, 2, 1], "largest_force_eV_per_angstrom": 0.044, "relaxation_settled": true, "thickest_mixed_layer_angstrom": 5.2, "contact_atoms": 41, "contact_atoms_over_3.6_angstrom_from_the_semiconductors": 8, "structure_from_the_learned_potential": {"lattice_angstrom": [[4.639, 6.561, 0.0], [-9.278, 6.561, 0.0], [-2.749, -1.942, 39.183]], "species": ["Te", "Te", "Na", "Na", "Na", "Te", "Te", "Na", "Na", "Na", "Na", "Te", "Na", "Te", "Te", "Cd", "Cd", "Te", "Te", "Te", "Cd", "Cd", "Cd", "Te", "Te", "Te", "Cd", "Cd", "Cd", "Te", "Te", "Te", "Cd", "Cd", "Cd", "Te", "Te", "Te", "Cd", "Cd", "Cd", "Te", "Te", "Te", "Cd", "Cd", "Cd", "Te", "Te", "Te", "Cd", "Cd", "Cd", "Te", "Te", "Te", "Cd", "Cd", "Cd", "Cd", "Cd", "Te", "Te", "Na", "Na", "Te", "Na", "Te", "Te", "Na", "Na", "Na", "Na", "Na", "Na", "Cd", "Cd", "Te", "Te", "Na", "Na", "Na", "Na", "Na", "Na", "Na", "Na", "Na", "Na", "Na", "Na", "Na", "Na", "Na", "Na", "Na", "Na", "Na", "Na", "Na", "Na", "Na", "Na"], "cartesian_positions_angstrom": [[-0.169, 8.191, -14.144], [-5.217, 8.113, -14.827], [-2.726, 6.789, -13.368], [-5.952, 4.558, -13.852], [2.285, 0.77, -12.324], [-4.727, 12.095, -11.938], [-4.554, 5.495, -11.401], [-4.481, 9.064, -11.542], [-0.141, 9.063, -11.165], [-2.457, 11.385, -9.735], [-2.078, 5.17, -9.498], [-2.354, 1.942, -9.491], [2.046, 5.324, -9.479], [-2.338, 8.36, -9.301], [-6.942, 8.681, -9.439], [0.023, 0.554, -9.316], [-4.746, 7.006, -8.865], [-4.634, 4.935, -6.964], [-4.632, 11.663, -7.148], [-0.024, 5.066, -7.1], [-2.355, 9.844, -6.86], [-7.028, 9.981, -6.771], [-2.203, 3.237, -6.894], [-2.32, 8.201, -4.639], [-6.959, 8.201, -4.639], [-2.32, 1.64, -4.639], [-4.639, 6.561, -4.639], [-9.278, 6.561, -4.639], [0.0, 6.561, -4.639], [-4.639, 4.92, -2.32], [-4.639, 11.481, -2.32], [0.0, 4.92, -2.32], [-2.32, 9.841, -2.32], [-6.959, 9.841, -2.32], [-2.32, 3.28, -2.32], [-2.32, 8.201, 0.0], [-6.959, 8.201, 0.0], [-2.32, 1.64, 0.0], [-4.639, 6.561, 0.0], [-9.278, 6.561, 0.0], [0.0, 6.561, 0.0], [-4.639, 4.92, 2.32], [-4.639, 11.481, 2.32], [0.0, 4.92, 2.32], [-2.32, 9.841, 2.32], [-6.959, 9.841, 2.32], [-2.32, 3.28, 2.32], [-2.32, 8.201, 4.639], [-6.959, 8.201, 4.639], [-2.32, 1.64, 4.639], [-4.639, 6.561, 4.639], [-9.278, 6.561, 4.639], [0.0, 6.561, 4.639], [-4.629, 4.886, 6.96], [-4.699, 11.651, 7.088], [0.04, 5.066, 7.088], [-2.48, 9.97, 6.755], [-6.894, 9.832, 6.907], [-2.18, 3.238, 6.904], [0.04, 7.248, 9.029], [-4.757, 6.836, 8.969], [-2.046, 1.799, 9.382], [-2.493, 8.493, 9.243], [2.557, 5.192, 9.624], [-7.477, 5.309, 9.591], [-6.946, 8.52, 9.505], [-2.318, 4.857, 9.76], [-4.886, 5.131, 11.512], [0.019, 5.784, 11.664], [0.239, 2.647, 11.671], [-4.899, 8.235, 11.905], [-1.227, 8.762, 11.929], [1.855, 8.123, 12.413], [-2.502, 5.503, 13.394], [-2.44, 11.574, 13.53], [3.914, 5.987, 13.713], [1.183, 5.166, 14.422], [-3.048, 8.581, 14.384], [-1.12, 2.835, 14.666], [-5.5, 10.165, 15.671], [-4.599, 7.004, 16.571], [-0.968, 7.207, 16.287], [0.36, 4.06, 17.295], [-8.144, 7.519, 15.894], [-2.206, 10.44, 16.74], [-3.243, 3.717, 16.752], [2.476, 7.04, 16.674], [-6.645, 8.736, 19.379], [-5.545, 5.394, 19.483], [-2.093, 5.454, 19.643], [-0.824, 1.992, 20.303], [-4.591, 11.951, 18.87], [-3.21, 8.664, 19.806], [0.331, 8.603, 19.76], [1.232, 5.239, 20.734], [-7.956, 9.319, 24.198], [-1.868, 10.623, 22.432], [-2.814, 3.937, 22.905], [2.946, 7.084, 23.579], [-5.059, 10.906, 22.248], [-5.041, 7.126, 22.765], [-0.846, 7.279, 22.99], [-0.178, 5.813, 26.619]]}, "structure_relaxed_in_r2scan": {"lattice_angstrom": [[4.639, 6.561, 0.0], [-9.278, 6.561, 0.0], [-2.68, -1.971, 39.294]], "species": ["Te", "Te", "Na", "Na", "Na", "Te", "Te", "Na", "Na", "Na", "Na", "Te", "Na", "Te", "Te", "Cd", "Cd", "Te", "Te", "Te", "Cd", "Cd", "Cd", "Te", "Te", "Te", "Cd", "Cd", "Cd", "Te", "Te", "Te", "Cd", "Cd", "Cd", "Te", "Te", "Te", "Cd", "Cd", "Cd", "Te", "Te", "Te", "Cd", "Cd", "Cd", "Te", "Te", "Te", "Cd", "Cd", "Cd", "Te", "Te", "Te", "Cd", "Cd", "Cd", "Cd", "Cd", "Te", "Te", "Na", "Na", "Te", "Na", "Te", "Te", "Na", "Na", "Na", "Na", "Na", "Na", "Cd", "Cd", "Te", "Te", "Na", "Na", "Na", "Na", "Na", "Na", "Na", "Na", "Na", "Na", "Na", "Na", "Na", "Na", "Na", "Na", "Na", "Na", "Na", "Na", "Na", "Na", "Na", "Na"], "cartesian_positions_angstrom": [[-0.228, 8.17, -14.044], [-5.23, 8.104, -14.817], [-2.677, 6.504, -13.605], [-5.691, 4.613, -14.111], [2.174, 0.762, -12.444], [-4.831, 12.036, -11.81], [-4.582, 5.502, -11.413], [-4.376, 8.969, -11.746], [-0.124, 9.035, -11.178], [-2.492, 11.347, -9.823], [-2.052, 5.148, -9.6], [-2.329, 1.967, -9.456], [2.035, 5.32, -9.591], [-2.323, 8.34, -9.257], [-6.94, 8.648, -9.393], [0.02, 0.517, -9.386], [-4.733, 6.972, -8.938], [-4.639, 4.952, -6.942], [-4.64, 11.662, -7.095], [-0.02, 5.06, -7.066], [-2.366, 9.865, -6.889], [-7.013, 9.977, -6.812], [-2.229, 3.247, -6.927], [-2.32, 8.201, -4.639], [-6.959, 8.201, -4.639], [-2.32, 1.64, -4.639], [-4.639, 6.561, -4.639], [-9.278, 6.561, -4.639], [0.0, 6.561, -4.639], [-4.639, 4.92, -2.32], [-4.639, 11.481, -2.32], [0.0, 4.92, -2.32], [-2.32, 9.841, -2.32], [-6.959, 9.841, -2.32], [-2.32, 3.28, -2.32], [-2.32, 8.201, 0.0], [-6.959, 8.201, 0.0], [-2.32, 1.64, 0.0], [-4.639, 6.561, 0.0], [-9.278, 6.561, 0.0], [0.0, 6.561, 0.0], [-4.639, 4.92, 2.32], [-4.639, 11.481, 2.32], [0.0, 4.92, 2.32], [-2.32, 9.841, 2.32], [-6.959, 9.841, 2.32], [-2.32, 3.28, 2.32], [-2.32, 8.201, 4.639], [-6.959, 8.201, 4.639], [-2.32, 1.64, 4.639], [-4.639, 6.561, 4.639], [-9.278, 6.561, 4.639], [0.0, 6.561, 4.639], [-4.636, 4.904, 6.926], [-4.697, 11.665, 7.072], [0.032, 5.018, 7.001], [-2.473, 9.991, 6.788], [-6.893, 9.845, 6.957], [-2.221, 3.234, 6.94], [0.015, 7.114, 9.039], [-4.769, 6.785, 9.057], [-2.093, 1.73, 9.317], [-2.491, 8.447, 9.167], [2.638, 5.15, 9.911], [-7.632, 5.375, 9.818], [-6.949, 8.514, 9.484], [-2.338, 4.752, 9.818], [-4.885, 5.116, 11.476], [-0.017, 5.695, 11.578], [0.303, 2.524, 11.827], [-5.017, 8.245, 12.065], [-1.254, 8.711, 11.887], [1.84, 7.992, 12.422], [-2.476, 5.483, 13.459], [-2.35, 11.582, 13.628], [3.988, 5.872, 13.393], [1.212, 5.281, 14.495], [-2.987, 8.559, 14.35], [-1.215, 2.75, 14.662], [-5.461, 10.224, 15.635], [-4.606, 7.056, 16.551], [-0.971, 7.188, 16.313], [0.336, 4.009, 17.256], [-8.16, 7.477, 15.79], [-2.243, 10.401, 16.782], [-3.264, 3.745, 16.734], [2.513, 7.013, 16.695], [-6.646, 8.765, 19.36], [-5.504, 5.406, 19.449], [-2.088, 5.445, 19.674], [-0.795, 2.006, 20.496], [-4.584, 11.961, 18.911], [-3.239, 8.652, 19.893], [0.33, 8.616, 19.81], [1.216, 5.247, 20.842], [-8.031, 9.304, 24.09], [-1.848, 10.633, 22.368], [-2.709, 3.985, 23.028], [2.862, 7.197, 23.79], [-5.06, 11.002, 22.327], [-5.032, 7.118, 22.819], [-0.892, 7.252, 23.086], [-0.029, 5.808, 26.413]]}}], "notes_on_the_results": {"notes": ["in cell 1 the two interfaces together are rich in the semiconductor's anions, as the search could choose among a face's endings and add atoms; a real contact with fewer to draw on could have another barrier", "at electron barriers under 0.12 eV the Fermi level is inside r²SCAN's own conduction band, whose electrons may hold the barrier up", "in its cell the two crystals have mixed, so the interface isn't abrupt: the barrier there is that of the mixed layer found, and not of the contact's own crystal and face, and the interface energy includes the heat of that reaction, as far as this thin cell and short search let it go", "the search could add or remove atoms at the chemical potentials given, as if from a reservoir, and the interface energy includes what that gained; had the two crystals been their only source, with pure elements left over, the same cells would give −1.39 J/m², or less if those elements reacted in turn", "the calculated gap is 0.2 to 0.4 eV narrower than the measured one"]}, "run_times": ["structure search with the learned potential PET-MAD (103 atoms): 386 s on 16 vCPUs (Intel Xeon).", "r²SCAN relaxation in our DFT code (103 atoms): 220 s on 16 vCPUs (Intel Xeon).", "r²SCAN single point in our DFT code (103 atoms): 688 s on 16 vCPUs (Intel Xeon)."]}